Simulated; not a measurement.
{"formula": "Ba4SrGaAl5", "space_group": "P-6m2", "property": "magnetic moments under pressure", "method": {"name": "r²SCAN, from cells of slightly less and more volume with the shape and atoms relaxed, at 0 K", "program": "dft", "known_error": "In our tests of r²SCAN on three strongly magnetic metals, the net moment's fall with pressure was within 12% of the measured one in two of them, but three times too small in YFe₂, and in 29 crystals whose d ln m/d ln V was 1 or more, another meta-GGA found no magnetic order in half, and typically differed by a factor of two in the rest."}, "caution": "The crystal's structure or ground state is in some doubt; see the notes after the results.", "structure": {"cell": {"a": 6.036, "c": 10.93}, "sites": [["Ba", "2g", 0, 0, 0.3199], ["Ba", "2h", "1/3", "2/3", 0.1978], ["Sr", "1e", "2/3", "1/3", 0], ["Ga", "1a", 0, 0, 0], ["Al", "2i", "2/3", "1/3", 0.3201], ["Al", "3k", 0.4888, 0.5112, 0.5]], "relaxed_in": "r²SCAN", "starting_structure": "a calculated one from the Open Quantum Materials Database"}, "values": {"log_moment_slope_with_log_volume": -0.22, "hydrostatic_bulk_modulus_GPa": 30.3}, "ground_state": {"method": "r²SCAN", "program": "dft", "energy_above_hull_meV_per_atom": 20, "magnetic_order": "antiferromagnetic"}, "notes_on_the_results": {"notes": ["With 2% less and more volume (steps of 0.02 in ln V), and the shape and atoms relaxed, in the same magnetic order, the pressure changes by +0.63 and −0.58 GPa, which is a bulk modulus of 30.3 GPa. Each 1% of volume changes a by 0.37% and c by 0.25%.", "The integral of the spin density's size, which is 0.08 μB per atom, changes by +0.18% when squeezed and by −0.70% when stretched, so d ln m/d ln V is −0.22.", "The remaining notes are on the crystal's structure and ground state.", "Only some starts reach its moments, and DFT often gives such a metal moments that the real one lacks, so this one's may not be real."]}, "run_times": {"this_property": ["r²SCAN relaxation in a fixed cell, 8 runs (22 atoms, 135 k-points, spin-polarised): from 66 s (2 steps) to 2.1 min (4 steps) on 16 vCPUs (AMD EPYC), summing to 13 min."]}}